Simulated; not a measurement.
{"formula": "RbCaF3", "space_group": "Pm-3m", "property": "the elastic constants, and the bulk, shear and Young's moduli", "method": {"name": "small strains, starting from the crystal as relaxed in PBEsol", "program": "our DFT code", "run_in": "PBEsol", "as_run": ["Our DFT code strained the relaxed crystal, in PBEsol."], "in_general": "The cell is strained slightly along each independent direction, its atoms are relaxed, and the elastic constants are read from the stresses, in the ground state's own method and magnetic order. The moduli are Hill's means for a dense polycrystal at 0 K. They say how a perfect crystal gives at first, and nothing of when it yields or breaks. Our DFT code, VASP or ABINIT gives the forces and stresses, and our own scripts fit the constants to them. Outside our DFT code they also relax the atoms, and they correct VASP's stress for its cutoff."}, "notes": ["Our DFT code strained the relaxed crystal, in PBEsol."], "values": {"bulk_modulus_in_GPa": 53, "shear_modulus_in_GPa": 28, "Young's_modulus_in_GPa": 72}, "structure": {"cell": {"a": 4.437}, "sites": [["Rb", "1a", 0, 0, 0], ["Ca", "1b", 0.5, 0.5, 0.5], ["F", "3c", 0, 0.5, 0.5]], "relaxed_in": "PBEsol", "starting_structure": "a measured one from the Crystallography Open Database"}, "notes_on_the_results": {"notes": ["Elastic constants in GPa (atoms relaxed under strains of about 1%): C₁₁ = 115, C₁₂ = 21.7, C₄₄ = 19.9.", "A polycrystal, by Hill's mean: bulk modulus 52.7 GPa, shear modulus 28.2 GPa, Young's modulus 71.8 GPa, Poisson's ratio 0.27."]}, "run_times": {"this_calculation": ["Our DFT code, PBEsol relaxation in a fixed cell for the elastic constants, 2 runs (5 atoms, 256 k-points, 1 step): 6 to 7 s each on 4 vCPUs (Intel Xeon)."]}}